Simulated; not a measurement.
{"formula": "Rb2Pu2VSe6", "space_group": "C2/m", "property": "effective masses", "method": {"name": "r²SCAN+rVV10 without spin–orbit coupling or phonons, as the bare bands' conductivity masses, averaged over each edge's carriers at 300 K", "program": "The DFT code and BoltzTraP2 26.3.1", "known_error": "Our tests don't cover masses that fail their checks, or that are from a gap under 0.1 eV."}, "notes": ["Values are capped at 50 mₑ. A heavier mass is only rough, and the interpolation's noise can make it far too light.", "In reality an actinide's 5f bands are much changed by spin–orbit coupling and by correlation, which are left out, so the figures for any edge that is made of them are only a rough guide.", "The remaining notes are on the crystal's structure and ground state.", "A partly filled 5f shell has several states in r²SCAN, and a calculation can end in one that is up to 0.1 eV per atom above the lowest, with another gap and another ranking of the magnetic orders.", "r²SCAN puts the filled 5f levels of plutonium too high and the empty ones too low, so the real gap may be much wider than r²SCAN's.", "The ground state's two gaps alone don't show whether spin–orbit coupling has inverted the bands.", "r²SCAN+rVV10 can choose the wrong magnetic order, or give one to a crystal that really has none."], "caution": "Some of these results are doubtful; see the notes after them.", "values": {"electron_mass_mₑ": null, "hole_mass_mₑ": null}, "structure": {"cell": {"a": 7.097, "b": 11.845, "c": 8.381, "beta": 105.99}, "sites": [["Rb", "4g", 0, 0.1736, 0], ["Pu", "4h", 0, 0.3331, 0.5], ["V", "2c", 0, 0, 0.5], ["Se", "4i", 0.2431, 0, 0.3104], ["Se", "8j", 0.223, 0.156, 0.6886]], "relaxed_in": "r²SCAN+rVV10", "starting_structure": "a calculated one from the Alexandria database"}, "ground_state": {"method": "r²SCAN+rVV10", "program": "dft", "energy_above_hull_meV_per_atom": 56, "magnetic_order": "ferromagnetic", "kind_of_order_is_decided_in_this_method": false}, "notes_on_the_results": {"notes": ["Carrier masses, by BoltzTraP2 on the DFT code's bands in r²SCAN+rVV10 without spin–orbit coupling, whose gap is 0.07 eV. They are averaged over the carriers in all of a band edge's valleys at 300 K, with one relaxation time. Below, k is in the reciprocal axes of the conventional cell. The figures in these notes are only a guide, and aren't given as values.", "Electrons, whose edge lies at the zone-boundary point k = (0, 1, 0.5): 2.93 mₑ along a, 31.0 along b and 300 normal to the ab plane, with a harmonic mean of 7.97. Their density-of-states mass, that of one band with both spins which would hold as many carriers as all their valleys do, is 6.03 mₑ. At the edge's own wavevector, the next band of its spin lies 0.26 eV higher. Among the states within 0.1 eV of the edge, that vertical distance falls to about 0.07 eV. The other spin's edge lies about 1.75 eV higher.", "Holes, whose edge lies at the zone-boundary point k = (0, 0, 0.5): 2.02 mₑ along a, 23.1 along b and 53 normal to the ab plane, with a harmonic mean of 5.38. Their density-of-states mass, that of one band with both spins which would hold as many carriers as all their valleys do, is 4.62 mₑ. At the edge's own wavevector, the next band of its spin lies 0.17 eV lower. Among the states within 0.1 eV of the edge, that vertical distance falls to about 0.01 eV. The other spin's edge lies about 0.87 eV lower.", "With a gap under 0.1 eV the masses are unsure, since a slight error in the levels could close it, or change a light mass greatly.", "The remaining notes are on the crystal's structure and ground state.", "The ground state's moments on plutonium are the spins alone, without the orbital moments that spin–orbit coupling brings. The real moments on plutonium, and their order, may be quite different, or they may vanish.", "The magnetic order is undecided, since the lowest states are too close to rank with confidence."]}, "run_times": {"this_property": ["r²SCAN+rVV10 single point with band energies, 5 runs (11 atoms, 294 k-points, spin-polarised): from 3.2 min (bands at 55 k-points) to 7.0 min (bands at 320 k-points) on 16 vCPUs (Intel Xeon), summing to 23 min.", "BoltzTraP2, band interpolation and Boltzmann transport (11 atoms, 9 bands, 313 irreducible k-points): 7 s on 4 vCPUs (AMD EPYC).", "Together these used 6.2 vCPU-hours."]}}